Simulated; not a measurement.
{"formula": "Sr5Nb4O15", "space_group": "P-3c1", "property": "surface energy and band edges", "of": {"face": "(1 0 -1 0)", "termination": "O, with Sr2NbO2 at 0.61 Å beneath it as cut"}, "method": {"name": "r²SCAN on a slab, with HSE06 for the band edges that are marked so", "program": "dft", "known_error": "In our tests on ten faces, ionisation energies were on average 0.4 eV off in HSE06 and 0.8 in r²SCAN, and up to 1.1 and 1.7 too low (MgO), and seven faces' affinities 0.3 and 0.4 eV off on average, and up to 0.9 and 1.2; the surface energy is untested."}, "notes": ["Those differ slightly, which adds to the error of any difference between the runs, and can by itself fail a check.", "The band edges are the crystal's own, and leave out the face's states in the gap.", "The slab is bare and stoichiometric. A learned potential (PET-OMat) chose its cut and starting positions, from which r²SCAN relaxed it, with its middle held. A reconstruction may have been missed.", "The remaining notes are on the crystal's structure and ground state.", "In a wide-gap oxide of Ti, V, Nb, Ta, Mo or W, the gap in r²SCAN is typically 0 to 15% below the measured edge of absorption, by our tests."], "caution": "Some of these results are doubtful; see the notes after them.", "structure": {"cell": {"a": 5.671, "c": 22.955}, "sites": [["Sr", "2a", 0, 0, 0.25], ["Sr", "4d", "1/3", "2/3", 0.0297], ["Sr", "4d", "1/3", "2/3", 0.3584], ["Nb", "4c", 0, 0, 0.0906], ["Nb", "4d", "1/3", "2/3", 0.1972], ["O", "6f", 0.4571, 0, 0.25], ["O", "12g", 0.1025, 0.3322, 0.4444], ["O", "12g", 0.12, 0.3321, 0.6539]], "relaxed_in": "r²SCAN", "starting_structure": "a measured one from the Crystallography Open Database", "slab": {"atoms": 240, "thickness_A": 24.6, "surface_cell": {"a": 5.67, "b": 22.95, "gamma": 90.0}}}, "values": {"surface_energy_J_per_m2": 1.1, "ionisation_energy_eV": 6.18, "electron_affinity_eV": 2.77, "ionisation_energy_hse06_eV": 6.93, "electron_affinity_hse06_eV": 2.54, "gap_at_face_eV": 3.24, "filled_surface_states_above_valence_top_eV": 0.18, "tensile_surface_stress_averaged_over_directions_N_per_m": -0.2, "outer_atoms_move_out_from_slab_middle_A": {"O": 0.47}}, "ground_state": {"method": "r²SCAN", "program": "dft", "energy_above_hull_meV_per_atom": 0, "magnetic_order": "none"}, "notes_on_the_results": {"notes": ["Relaxing moves O atoms by up to 1.4 Å, so the values are of a face that has rearranged, and may no longer end as it was cut.", "The cut breaks 21.5 Sr–O (2.54 to 3.11 Å) and 6.1 Nb–O (1.94 to 2.05 Å) bonds per nm², besides 6.1 Sr–O (3.25 to 3.30 Å) contacts, for the two new faces together."]}, "run_times": {"this_property": ["The learned potential PET-OMat, first guess at the structure, which DFT may not use (48 atoms): 8 s on 4 vCPUs (AMD EPYC).", "The learned potential PET-OMat, screening and relaxations of candidate slabs, 6 runs: from 9 s (at most 128 atoms) to 27 min (at most 200 atoms, 12 faces) on 16 vCPUs (AMD EPYC), summing to 40 min.", "r²SCAN relaxation in a fixed cell, 6 runs (cell with vacuum): from 20 s (48 atoms, 9 k-points, 6 steps) to 6.8 min (240 atoms, 3 k-points, 8 steps) on 16 vCPUs (AMD EPYC), summing to 15 min.", "r²SCAN single point, 9 runs (cell with vacuum): from 13 s (48 atoms, 16 k-points) to 3.9 min (240 atoms, 4 k-points) on 16 vCPUs, summing to 14 min.", "r²SCAN single point, 4 runs (48 atoms): from 18 s (9 k-points, cell with vacuum) to 36 s (20 k-points) on 4 vCPUs (AMD EPYC), summing to 1.8 min.", "r²SCAN single point with band energies, 3 runs (cell with vacuum): from 56 s (96 atoms, 16 k-points, bands at 14 k-points) to 12 min (240 atoms, 4 k-points, bands at 14 k-points) on 16 vCPUs (AMD EPYC), summing to 19 min.", "r²SCAN single point with band energies (48 atoms, 16 k-points, bands at 1 k-point): 15 s on 4 vCPUs (AMD EPYC).", "HSE06 single point (48 atoms, 16 k-points): 44 s on 16 vCPUs (AMD EPYC).", "HSE06 single point (48 atoms, 9 k-points, cell with vacuum): 3.6 min on 16 vCPUs (AMD EPYC).", "HSE06 single point, 2 runs (144 atoms, 3 k-points, cell with vacuum): 56 min to 1.9 h each on 32 vCPUs.", "Together these used 114 vCPU-hours.", "These runs were for 3 cuts of its faces together."]}}